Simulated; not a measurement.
{"formula": "SrMnSeO6", "space_group": "P312", "property": "surface energy and band edges", "of": {"face": "(1 0 -1 2)", "terminations": ["O, with Se at 0.14 Å beneath it as cut", "MnO, with O at 0.24 Å beneath it as cut"]}, "method": {"name": "r²SCAN+U (U = 1.7 eV on Mn) on a slab, with HSE06 for the band edges that are marked so", "program": "dft"}, "notes": ["The cut breaks 8.1 Sr–O (2.51 Å), 4.0 Mn–O (1.90 Å) and 4.0 Se–O (1.80 Å) bonds per nm², for the two new faces together.", "The slab's two sides differ, so its energy and stress are their means, and any pair of numbers is in the order of the terminations.", "With a U, the d or f electrons at a face may have several states, and no other was sought.", "The slab is bare and stoichiometric. A learned potential (PET-OMat) chose its cut and starting positions, from which r²SCAN+U relaxed it, with its middle held.", "The remaining notes are on the crystal's structure and ground state.", "In our tests on oxides, the gap in r²SCAN with a U missed measured ones by 0.5 eV on average, and was about as often too wide as too narrow.", "r²SCAN+U can choose the wrong magnetic order, or give one to a crystal that really has none."], "caution": "Some of these results are doubtful; see the notes after them.", "values": {"mean_surface_energy_J_per_m2": null, "ionisation_energy_eV": null, "electron_affinity_eV": null}, "structure": {"cell": {"a": 4.91, "c": 5.411}, "sites": [["Sr", "1a", 0, 0, 0], ["Mn", "1d", "1/3", "2/3", 0.5], ["Se", "1f", "2/3", "1/3", 0.5], ["O", "6l", 0.3873, 0.0145, 0.6902]], "relaxed_in": "r²SCAN+U (U = 1.7 eV on Mn)", "starting_structure": "a calculated one, made by putting other elements into a structure from the Materials Project or the Crystallography Open Database and relaxing it with the learned potential PET-OMat", "slab": {"atoms": 90, "thickness_A": 22.8, "surface_cell": {"a": 4.91, "b": 10.08, "gamma": 90.0}}}, "ground_state": {"method": "r²SCAN+U", "program": "dft", "energy_above_hull_meV_per_atom": 81, "magnetic_order": "antiferromagnetic"}, "notes_on_the_results": {"notes": ["The slab, or the cell that it's set against, may not have kept the crystal's state of spins and orbitals, since the slab has under a quarter of that cell's gap. So its figures are unreliable, and none is given as a value."], "on_the_method": {"known_error": "None applies, since it gives no value."}}, "run_times": {"this_property": ["The learned potential PET-OMat, first guess at the structure, which DFT may not use (18 atoms): 16 s on 4 vCPUs (Intel Xeon).", "The learned potential PET-OMat, screening and relaxations of candidate slabs, 5 runs: from 58 s (at most 96 atoms, 1 face) to 6.9 min (at most 96 atoms, 11 faces) on 16 vCPUs (AMD EPYC), summing to 16 min.", "r²SCAN+U single point, 19 runs (spin-polarised): from 11 s (18 atoms, 75 k-points) to 27 min (108 atoms, 48 k-points, cell with vacuum) on 16 vCPUs, summing to 1.8 h.", "r²SCAN+U single point, 2 runs (18 atoms, 60 k-points, spin-polarised): 41 to 54 s each on 4 vCPUs (AMD EPYC).", "r²SCAN+U relaxation in a fixed cell, 7 runs (spin-polarised, cell with vacuum): from 43 s (36 atoms, 8 k-points, 5 steps) to 13 min (90 atoms, 32 k-points, 8 steps) on 16 vCPUs, summing to 26 min.", "r²SCAN+U single point with band energies, 3 runs (spin-polarised, cell with vacuum): from 2.2 min (54 atoms, 15 k-points, bands at 29 k-points) to 17 min (90 atoms, 66 k-points, bands at 22 k-points) on 16 vCPUs (AMD EPYC), summing to 25 min.", "r²SCAN+U single point with band energies (18 atoms, 45 k-points, bands at 1 k-point, spin-polarised): 35 s on 4 vCPUs (Intel Xeon).", "HSE06 single point with band energies (18 atoms, 45 k-points, bands at 3 k-points, spin-polarised): 72 s on 16 vCPUs (AMD EPYC).", "HSE06 single point, 3 runs (spin-polarised, cell with vacuum): from 1.7 min (36 atoms, 6 k-points) to 6.0 min (54 atoms, 10 k-points) on 16 vCPUs (AMD EPYC), summing to 11 min.", "Together these used 49 vCPU-hours.", "These runs were for 5 cuts of its faces together."]}}